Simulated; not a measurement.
{"formula": "YbCuGa3", "space_group": "C2/m", "property": "surface energy and work function", "of": {"face": "(1 0 -2)", "termination": "YbCuGa3, with YbCuGa3 at 2.05 Å beneath it as cut"}, "method": {"name": "r²SCAN on a slab", "program": "dft", "known_error": "In our r²SCAN tests, work functions were 0.2 eV too low on average and up to 0.7 (37 faces of 16 crystals), and five elements' mean surface energies within 21% of measurement; compounds' are untested."}, "notes": ["The surface stress is rough: in our test on one face of a metal, it went from 0.8 to 1.9 N/m with the mesh and the thickness.", "The cut breaks 18.5 Yb–Ga (3.08 to 3.45 Å), 13.8 Ga–Ga (2.59 to 2.99 Å), 9.2 Yb–Cu (3.14 to 3.16 Å) and 4.6 Cu–Ga (2.43 to 2.46 Å) bonds per nm², for the two new faces together.", "The slab is bare and stoichiometric. A learned potential (PET-OMat) chose its cut and starting positions, from which r²SCAN relaxed it. A reconstruction may have been missed, and no other thickness was tried.", "The values leave out spin–orbit coupling.", "The remaining notes are on the crystal's structure and ground state.", "A real form can lie above another if it is made at high pressure or temperature. DFT can also misrank two forms, as r²SCAN puts rutile above anatase, and hcp Co above bcc.", "r²SCAN binds trivalent Yb too weakly, by about 0.6 eV for each Yb atom beyond its usual error, and divalent YbCl₂ by 0.4, in our tests against measurement. It also puts Yb's filled 4f levels too high, which narrows the gap of a compound of divalent Yb or closes it."], "caution": "The crystal's structure or ground state is in some doubt; see the notes after the results.", "structure": {"cell": {"a": 11.395, "b": 4.087, "c": 8.203, "beta": 111.46}, "sites": [["Yb", "2a", 0, 0, 0], ["Yb", "2c", 0, 0, 0.5], ["Cu", "4i", 0.3833, 0, 0.1892], ["Ga", "4i", 0.2557, 0, 0.3703], ["Ga", "4i", 0.2448, 0, 0.8778], ["Ga", "4i", 0.3958, 0, 0.7002]], "relaxed_in": "r²SCAN", "starting_structure": "a measured one from the Crystallography Open Database", "slab": {"atoms": 60, "thickness_A": 12.3, "surface_cell": {"a": 4.09, "b": 21.21, "gamma": 90.0}}}, "values": {"surface_energy_J_per_m2": 1.13, "work_function_eV": 4.08, "tensile_surface_stress_averaged_over_directions_N_per_m": 1.6, "outer_atoms_move_out_from_slab_middle_A": {"Ga": {"least": 0.02, "greatest": 0.17}, "Cu": -0.02, "Yb": -0.12}}, "ground_state": {"method": "r²SCAN", "program": "dft", "energy_above_hull_meV_per_atom": 7, "magnetic_order": "none"}, "notes_on_the_results": {"notes": ["The remaining notes are on the crystal's structure and ground state.", "Its volume ends 6% smaller than in the measured structure from which it began, which is beyond the usual error.", "The crystal lies 7 meV per atom above another structure of this formula, one built by analogy with a form of SmCuGa₃, in space group I4mm.", "Spin–orbit coupling takes the ground state's density of states at the Fermi level from 0.49 to 0.82 per eV per atom. So large a change may come from a sharp peak, and is then unreliable."]}, "run_times": {"this_property": ["The learned potential PET-OMat, first guess at the structure, which DFT may not use (10 atoms): 13 s on 4 vCPUs (AMD EPYC).", "The learned potential PET-OMat, screening and relaxations of candidate slabs, 3 runs (at most 112 atoms): from 32 s (1 face) to 5.1 min (17 faces) on 16 vCPUs (Intel Xeon), summing to 6.5 min.", "r²SCAN relaxation in a fixed cell, 3 runs (cell with vacuum, 5 steps): from 2.1 min (50 atoms, 24 k-points) to 2.9 min (60 atoms, 18 k-points) on 16 vCPUs (Intel Xeon), summing to 7.4 min.", "r²SCAN single point, 6 runs: from 65 s (10 atoms, 1,170 k-points) to 2.9 min (60 atoms, 42 k-points, cell with vacuum) on 16 vCPUs (Intel Xeon), summing to 12 min.", "Together these used 6.8 vCPU-hours.", "These runs were for 3 cuts of its faces together."]}}